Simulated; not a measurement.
{"formula": "Cs2ZrBr4Cl2", "space_group": "C2/m", "property": "effective masses", "method": {"name": "r²SCAN+rVV10 without spin–orbit coupling or phonons, as the bare bands' conductivity masses, averaged over each edge's carriers at 300 K", "program": "The DFT code and BoltzTraP2 26.3.1", "known_error": "In our tests against HSE06 with spin–orbit coupling, r²SCAN's mean masses were 8% off for the electrons of 12 semiconductors and 13% off for the holes of nine, which were mostly too light."}, "notes": ["A carrier's mass is the harmonic mean over directions.", "The distance to the next band is the least at one k-point, among the states within 0.1 eV of the edge.", "Coordinates of k are in the reciprocal axes of the conventional cell.", "The remaining notes are on the crystal's structure and ground state.", "The gap of a halide in r²SCAN+rVV10 is typically 25 to 35% too narrow, by our tests."], "structure": {"cell": {"a": 12.853, "b": 7.536, "c": 6.154, "beta": 88.54}, "sites": [["Cs", "4i", 0.3313, 0, 0.2614], ["Zr", "2a", 0, 0, 0], ["Br", "8j", 0.0849, 0.2489, 0.2385], ["Cl", "4i", 0.1579, 0, 0.7638]], "relaxed_in": "r²SCAN+rVV10", "starting_structure": "a calculated one from the Alexandria database"}, "values": {"electron_mass_mₑ": 2.8, "electron_masses_by_direction_mₑ": {"along b": 1.1, "at 25° from [101]": 10, "at 14° from [10−1]": 21}, "electron_density_of_states_mass_mₑ": 4.3, "effective_density_of_conduction_states_at_300_K_per_cm3": 2.3e+20, "conduction_bottom_at": "zone-boundary point k = (1, 0, 0.5)", "distance_to_the_next_conduction_band_eV": 0.09, "hole_mass_mₑ": 2.5, "hole_masses_by_direction_mₑ": {"along b": 1.1, "at 2° from c": 4.0, "at 2° from the normal to the bc plane": 47}, "hole_density_of_states_mass_mₑ": 5.7, "effective_density_of_valence_states_at_300_K_per_cm3": 3.4e+20, "valence_top_at": "near k = (0.81, 0, 0.3)", "distance_to_the_next_valence_band_eV": 0.09}, "ground_state": {"method": "r²SCAN+rVV10", "program": "dft", "energy_above_hull_meV_per_atom": 16, "magnetic_order": "none"}, "run_times": {"this_property": ["r²SCAN+rVV10 single point with band energies, 5 runs (9 atoms, 30 k-points): from 6 s (bands at 57 k-points) to 25 s (bands at 320 k-points) on 16 vCPUs, summing to 76 s.", "r²SCAN+rVV10 single point with band energies (9 atoms, 30 k-points, bands at 1 k-point): 14 s on 4 vCPUs (Intel Xeon).", "BoltzTraP2, band interpolation and Boltzmann transport (9 atoms, 9 bands, 567 irreducible k-points): 6 s on 4 vCPUs (AMD EPYC).", "Together these used 22 vCPU-minutes."]}}